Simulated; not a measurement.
{"formula": "CoNiPt6", "space_group": "P4/mmm", "property": "electric field gradients and quadrupole couplings", "method": {"name": "r²SCAN", "program": "our DFT code", "known_error": "These runs use our DFT code's usual PAW data, as the ground state did."}, "notes": ["The gradients are for atoms at rest. Vzz is the tensor's principal value of largest size. A coupling is the size of eQVzz/h, for the isotope's tabulated quadrupole moment Q (Stone, IAEA, INDC(NDS)-0833, 2021). A site's number counts its element's sites in the structure's order.", "Spin–orbit coupling is left out, which can move the gradients at and beside Pt. In our tests it moved some heavy elements' by next to nothing, and Bi's in Bi₂Se₃ by over half.", "The gradients are those of the magnetic state, whose order, uneven filling of the orbitals or slight distortion can give a site a gradient or an asymmetry that the structure's symmetry forbids. Where it makes a site's atoms differ, the largest is given. An NQR line leaves out the hyperfine field of that order, which would split it.", "The remaining notes are on the crystal's structure and ground state.", "r²SCAN puts the magnetic metals Cr, Fe and Co too low in energy beside many of their compounds, so one that has been made can seem unstable, most of all where that element is among its competing phases.", "r²SCAN can give a metal moments that are too large, or that the real one lacks, and can choose the wrong order."], "caution": "Some of these results are doubtful; see the notes after them.", "values": {"sites": {"Co": {"Vzz_1e21_V_per_m2": -1.47, "asymmetry": 0.0, "isotope": "59Co", "quadrupole_coupling_size_MHz": 14.9, "highest_NQR_line_MHz": 3.19}, "Ni": {"Vzz_1e21_V_per_m2": -8.04, "asymmetry": 0.0, "isotope": "61Ni", "quadrupole_coupling_size_MHz": 31.5, "highest_NQR_line_MHz": 15.7}, "Pt1": {"Vzz_1e21_V_per_m2": -6.63, "asymmetry": 0.0, "Vzz_axis": "along c"}, "Pt2": {"Vzz_1e21_V_per_m2": -5.09, "asymmetry": 0.0, "Vzz_axis": "along c"}, "Pt3": {"Vzz_1e21_V_per_m2": -4.63, "asymmetry": 0.19, "Vzz_axis": "at right angles to c"}}}, "structure": {"cell": {"a": 3.858, "c": 7.723}, "sites": [["Co", "1a", 0, 0, 0], ["Ni", "1b", 0, 0, 0.5], ["Pt", "1c", 0.5, 0.5, 0], ["Pt", "1d", 0.5, 0.5, 0.5], ["Pt", "4i", 0, 0.5, 0.2499]], "relaxed_in": "r²SCAN", "starting_structure": "a calculated one from the Alexandria database"}, "ground_state": {"method": "r²SCAN", "program": "our DFT code", "energy_above_hull_meV_per_atom": 7, "magnetic_order": "ferromagnetic"}, "notes_on_the_results": {"notes": ["By Löwdin's projections in our DFT code, Pt1's d orbitals hold 8.97 electrons, and dxy + dx²−y² − (dxz + dyz)/2 − dz² is +0.09, with z along the axis of Vzz; Pt2's d orbitals hold 8.96 electrons, and dxy + dx²−y² − (dxz + dyz)/2 − dz² is +0.07, with z along the axis of Vzz; Pt3's d orbitals hold 8.97 electrons, and dxy + dx²−y² − (dxz + dyz)/2 − dz² is +0.09, with z along the axis of Vzz. These counts move charge from anions to cations, so they compare only between sites with like neighbours, and to about 0.03 electron. A positive imbalance makes Vzz more positive, but uneven p orbitals, which aren't counted, often outweigh it.", "The gradient at Pt1, Pt2 and Pt3 is what is left of large parts that cancel.", "The gradient at Ni is less sure than the known error says. In our repeats of gradients over 0.3 × 10²¹ V/m² that passed our other checks, our DFT code's and VASP's sizes differed by over a quarter at 17 of 48 sites of Ni, against 4% of the sites of most other elements.", "At Co and Ni, a coarser mesh of k-points may change the gradient by up to a quarter, or by 0.04 × 10²¹ V/m² where it is small.", "We haven't compared a gradient at Pt1, Pt2 and Pt3 with measurement, so the known error doesn't cover it."]}, "run_times": {"this_property": ["Our DFT code, r²SCAN single point with electric field gradients (8 atoms, 3,388 k-points, spin-polarised): 3.0 min on 16 vCPUs (Intel Xeon).", "Our DFT code, r²SCAN single point with electric field gradients on a coarser k-mesh as a check (8 atoms, 1,620 k-points, spin-polarised): 3.2 min on 4 vCPUs (Intel Xeon).", "Our DFT code, r²SCAN single point (8 atoms, 1,024 k-points, spin-polarised): 2.5 min on 4 vCPUs (AMD EPYC).", "Together these used 71 vCPU-minutes."]}}